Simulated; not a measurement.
{"formula": "Pb3Zn3(TeO6)(PO4)2", "space_group": "P321", "property": "second-order optical susceptibility", "method": {"name": "r²SCAN perturbation theory to third order, for the electrons at low frequency with the ions held", "program": "The DFT code, with our own scripts for the figures over directions", "known_error": "In our tests on 17 crystals with gaps over 1.5 eV in r²SCAN, a main entry was typically 15% from the one measured with infrared light and at worst 3 times it, in NaNO₂, and small entries were far rougher."}, "notes": ["The response has local fields but no excitons, and keeps r²SCAN's own gap, which is about 4.1 eV on its k-mesh, though a mesh can miss the band edges.", "d is half of χ⁽²⁾, in Voigt's notation with x along a and z along c. Symmetry, and Kleinman's at low frequency, gives the entries that aren't listed, and all change sign in the inverted crystal.", "A powder's d is Kurtz and Perry's root mean square over orientations, which ignores phase matching. The largest d is a size, without its sign.", "Miller's ratio is the powder's d over the cube of the mean linear susceptibility.", "r²SCAN can make the gap of an oxide of Zn far too narrow and the electrons' response too large, as in our tests it made ZnO's d₃₃ three times what Zu et al. (arXiv:2304.14532) measured.", "The tests that give the known error had no compound of Pb.", "The values leave out spin–orbit coupling.", "The remaining notes are on the crystal's structure and ground state.", "The gap in r²SCAN is typically 20 to 30% too narrow, by our tests.", "With spin–orbit coupling a gap in r²SCAN is usually too narrow, so it needn't be nearer the real one than the gap without."], "structure": {"cell": {"a": 8.402, "c": 5.195}, "sites": [["Pb", "3e", 0.4063, 0, 0], ["Zn", "3f", 0.7506, 0, 0.5], ["P", "2d", "1/3", "2/3", 0.4526], ["Te", "1a", 0, 0, 0], ["O", "2d", "1/3", "2/3", 0.7458], ["O", "6g", 0.0923, 0.2165, 0.7883], ["O", "6g", 0.2007, 0.7269, 0.3382]], "relaxed_in": "r²SCAN", "starting_structure": "a measured one from the Crystallography Open Database"}, "values": {"powder_d_pm_per_V": 2.71, "largest_d_with_pump_and_harmonic_polarised_alike_pm_per_V": 3.92, "light_polarised_for_that_d": "along a", "d_pm_per_V": {"d11": -3.92}, "refractive_indices_for_light_polarised": {"across c": 1.932, "along c": 1.913}, "miller_ratio_pm_per_V": 0.136}, "measured": ["Measured on Pb3Zn3TeO6(PO4)2 (kuksite, Cmmm): refractive index 1.981 (at 589 nm, greatest principal value).", "Measured on Pb3Zn3TeO6(PO4)2 (kuksite, Cmmm): refractive index 1.971 (at 589 nm, least principal value)."], "ground_state": {"method": "r²SCAN", "program": "dft", "energy_above_hull_meV_per_atom": 0, "magnetic_order": "none"}, "run_times": {"this_property": ["r²SCAN DFPT Raman tensors and χ⁽²⁾ with their ground state (23 atoms, 12 k-points, 36-point k-mesh for the density and further k-points of its own for the field's response): 1.8 min on 16 vCPUs (AMD EPYC)."]}}